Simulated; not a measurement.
{"formula": "Eu2ZnVO2S2", "space_group": "P3m1", "property": "Mössbauer parameters", "of": {"nucleus": "151Eu"}, "method": {"name": "r²SCAN", "program": "dft", "known_error": "In our tests its isomer shifts missed 26 measured ones by 1.3 mm/s on average, of a range of 14."}, "notes": ["The parameters are for atoms at rest. Velocities are for the γ ray of 21.54 keV. The coupling is eQVzz, for the ground level's tabulated quadrupole moment Q of +903 mb (Stone, IAEA, INDC(NDS)-0833, 2021). A site's number counts its element's sites in the structure's order.", "The isomer shift is against EuF₃, from the density at the nucleus by a straight line that is fitted to the measured shifts of 26 sites. It spreads the shifts of Eu(II) about half as widely again as they are measured. For Eu(III) it has held only in oxides and a fluoride. Beside Cl and Br, r²SCAN left that ion partly divalent, and its shift 4 mm/s too low. We haven't compared this nucleus's calculated couplings with measured ones.", "Spin–orbit coupling is left out, which can move the gradients at and beside Eu. In our tests it moved some heavy elements' by next to nothing, and Bi's in Bi₂Se₃ by over half.", "The gradients are those of the magnetic state, whose order, uneven filling of the orbitals or slight distortion can give a site a gradient or an asymmetry that the structure's symmetry forbids.", "In a metal, Eu that is really trivalent or of intermediate valence can come out too nearly divalent, with a shift that is several mm/s too low.", "The remaining notes are on the crystal's structure and ground state.", "r²SCAN can make the volume of a compound of divalent Eu 5% too small.", "r²SCAN can give a metal moments that are too large, or that the real one lacks, and can choose the wrong order."], "caution": "The crystal's structure or ground state is in some doubt; see the notes after the results.", "structure": {"cell": {"a": 3.823, "c": 11.668}, "sites": [["Eu", "1a", 0, 0, 0], ["Eu", "1b", "1/3", "2/3", 0.5039], ["Zn", "1c", "2/3", "1/3", 0.2388], ["V", "1c", "2/3", "1/3", 0.7357], ["O", "1c", "2/3", "1/3", 0.0771], ["O", "1c", "2/3", "1/3", 0.571], ["S", "1a", 0, 0, 0.3164], ["S", "1b", "1/3", "2/3", 0.8272]], "relaxed_in": "r²SCAN", "starting_structure": "a calculated one from the Open Quantum Materials Database"}, "values": {"sites": {"Eu1": {"isomer_shift_mm_per_s": -9.4, "quadrupole_coupling_mm_per_s": 19.12, "Vzz_1e21_V_per_m2": 15.2, "asymmetry": 0, "Vzz_axis": "along c"}, "Eu2": {"isomer_shift_mm_per_s": -10.0, "quadrupole_coupling_mm_per_s": 21.61, "Vzz_1e21_V_per_m2": 17.2, "asymmetry": 0, "Vzz_axis": "along c"}}, "mean_isomer_shift_mm_per_s": -9.7}, "ground_state": {"method": "r²SCAN", "program": "dft", "energy_above_hull_meV_per_atom": 222, "magnetic_order": "antiferromagnetic", "kind_of_order_is_decided_in_this_method": false}, "notes_on_the_results": {"notes": ["No hyperfine field is given, since in our tests at Eu and Gd its contact part was 3 to 8 times the whole measured field.", "The remaining notes are on the crystal's structure and ground state.", "The magnetic order is undecided, since the lowest states are too close to rank with confidence.", "The V ions lie on a symmetry axis and, by a rough count from the net moment, may have their d level partly filled, and no run started from a Jahn–Teller distortion that alternates from ion to ion. So r²SCAN could have missed a gap that needs such a distortion, or an order of the orbitals or charges.", "r²SCAN puts europium's filled 4f states too high, which often closes a gap. In that functional the crystal's electrons nearly fill whole bands, so the real one may well be a semiconductor."]}, "run_times": {"this_property": ["r²SCAN single point with electric field gradients, 2 runs (16 atoms, spin-polarised): 56 s (441 k-points) and 1.9 min (867 k-points) on 16 vCPUs."]}}